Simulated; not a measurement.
{"formula": "MnPtSn", "space_group": "F-43m", "property": "relaxed structure and ground state", "method": {"name": "MS2", "program": "VASP 6.6.1", "in_general": "The crystal is relaxed with density functional theory in VASP, a plane-wave PAW code, using MS2, a meta-GGA functional, with spin. DFT starts from a learned potential's guess (PET-MAD or PET-OMat) where that lies near the starting structure, and from the starting structure too where the guess goes far. A few collinear magnetic orders are tried wherever a moment survives, and the relaxation keeps the starting symmetry unless such an order lowers it. All this is at 0 K, for perfectly ordered crystals, without zero-point energy, spin–orbit coupling, a Hubbard U or long-range dispersion forces. VASP gives the energies, forces and stresses, and our own optimiser moves the atoms and the cell, with the stress corrected for the finite cutoff. In our tests, runs on one structure settled in states up to 0.17 eV per atom apart, and volumes were up to 8% too small.", "caveats": ["In our tests on magnetic metals, MS2's runs in VASP on one structure settled in states up to 0.17 eV per atom apart."]}, "caution": "Some of these results are doubtful; see the notes after them.", "values": {"volume_Å3_per_atom": 19.68, "density_g_per_cm3": 10.37, "formation_energy_eV_per_atom": -0.383, "band_gap_eV": 0.0, "magnetic_order": "ferromagnetic", "net_spin_moment_μB_per_formula_unit": 3.95, "largest_atomic_spin_moment_μB": 3.98}, "structure": {"cell": {"a": 6.181}, "sites": [["Mn", "4a", 0, 0, 0], ["Pt", "4c", 0.25, 0.25, 0.25], ["Sn", "4b", 0.5, 0.5, 0.5]], "relaxed_in": "MS2", "starting_structure": "a measured one from the Crystallography Open Database", "before_relaxation": {"space_group": "F-43m", "cell": {"a": 6.263}, "sites": [["Mn", "4a", 0, 0, 0], ["Pt", "4c", 0.25, 0.25, 0.25], ["Sn", "4b", 0.5, 0.5, 0.5]]}}, "measured": ["Measured at an unlisted temperature: a = 6.263 Å (Masumoto and Watanabe, Transactions of the Japan Institute of Metals, 1973; COD 1522488). The relaxed volume is 3.9% smaller."], "notes_on_the_results": {"notes": ["Relaxed MnPtSn: space group F-43m, 3 atoms in the primitive cell, 19.68 Å³ per atom, 10.37 g/cm³", "Neighbours: Mn has 4 Pt at 2.68 Å and 6 Sn at 3.09 Å. Pt has 4 Mn at 2.68 Å and 4 Sn at 2.68 Å. Sn has 4 Pt at 2.68 Å and 6 Mn at 3.09 Å.", "Formation energy: −0.383 eV per atom, from antiferromagnetic distorted δ-Mn (space group I4/mmm, not its usual form), fcc Pt (space group Fm-3m) and white Sn (space group I4_1/amd; MS2 puts this form 101 meV per atom lower than grey Sn).", "Magnetism: ferromagnetic, with a net moment of 3.95 μB per formula unit (μ₀M = 0.780 T). The moments within atomic spheres, whose radii are about 0.4 of each atom's shortest bond and so grow with it, are Mn 3.98, Pt 0.04, Sn −0.08 μB.", "This is the lowest state found from five collinear starts. On the structure relaxed from parallel spins, rougher runs with fewer k-points give the states these energies in meV per Mn, by the share of Mn–Mn pairs that are opposed: parallel, 0; 1/4 at 4.39 Å and half at 6.21 Å, +0.6; half at 4.39 Å and all at 6.21 Å, +27; 2/3 at 4.39 Å and 1/3 at 6.21 Å, +41. With each relaxed and with the full k-points, the best other state lies 9.8 meV per Mn higher. The best other state turns over less often than the simplest orders do, as with two layers up and two down, or unevenly, as with one spin in four. The lowest of those simplest orders lies at +31 meV per Mn with the full k-points. The list leaves out further states, from +70 up.", "By our own fit to the orders' energies, the couplings compete. So a non-collinear order, which this search leaves out, may be lower.", "Band gap (MS2): none, so it is a metal. The density of states at the Fermi level, averaged over about 0.1 eV, is 0.61 per eV per atom. Its spin polarisation is 28%, in favour of the minority spin."], "on_the_method": {"caveats": ["By our own fit to the orders' energies, the couplings compete. So a non-collinear order, which this search leaves out, may be lower."]}}, "run_times": {"this_calculation": ["VASP, MS2 single point, 6 runs (spin-polarised, light settings): from 1.8 min (3 atoms, 5×5×5 k-mesh) to 13 min (6 atoms, 256 k-points) on 4 vCPUs, summing to 39 min.", "VASP, MS2 single point, 6 runs (spin-polarised): from 9.8 min (12 atoms, 128 k-points, light settings) to 70 min (12 atoms, 256 k-points) on 16 vCPUs, summing to 3.6 h.", "The learned potential PET-OMat, finite-difference Hessian to precondition DFT's relaxation, 5 runs: from 7 s (3 atoms) to 10 s (12 atoms) on 4 vCPUs (AMD EPYC), summing to 45 s.", "VASP, MS2 relaxation, 5 runs (spin-polarised): from 8.4 min (3 atoms, 7×7×7 k-mesh, 3 steps) to 94 min (12 atoms, 100 k-points, 3 steps) on 16 vCPUs, summing to 3.4 h.", "VASP, MS2 relaxation (12 atoms, 432 k-points, spin-polarised, 3 steps): 58 min on 32 vCPUs (AMD EPYC).", "VASP, MS2 single point with band energies, 3 runs (3 atoms, 12×12×12 k-mesh, bands at 72 k-points, spin-polarised): 7.6 to 15 min each on 16 vCPUs (AMD EPYC), summing to 31 min.", "Together these used 155 vCPU-hours."]}}